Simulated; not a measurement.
{"formula": "K2HgPt(CN)6·2H2O", "space_group": "P2_1/c", "property": "electric field gradients and quadrupole couplings", "method": {"name": "r²SCAN+rVV10", "program": "dft", "known_error": "These runs use's own PAW data, which differ from the ground state's."}, "notes": ["The gradients are for atoms at rest. Vzz is the tensor's principal value of largest size. A coupling is the size of eQVzz/h, for the isotope's tabulated quadrupole moment Q (Stone, IAEA, INDC(NDS)-0833, 2021). A site's number counts its element's sites in the structure's order.", "Spin–orbit coupling is left out, which can move the gradients at and beside Hg and Pt. In our tests it moved some heavy elements' by next to nothing, and Bi's in Bi₂Se₃ by over half.", "We haven't compared a gradient at Hg with measurement, so the known error doesn't cover it.", "Our tests had no ²H, and no ¹⁴N in a molecule. Where water or a CH₃, NH₃ or NH₄ group turns, a measured coupling is an average, and can be far smaller.", "The remaining notes are on the crystal's structure and ground state.", "In our tests on compounds of Rh, Ir, Pd, Pt or Au with oxygen or a halogen, the gap in r²SCAN+rVV10 was typically 30 to 50% narrower than HSE06's, which may itself be too wide.", "With spin–orbit coupling a gap in r²SCAN+rVV10 is usually too narrow, so it needn't be nearer the real one than the gap without."], "caution": "Some of these results are doubtful; see the notes after them.", "values": {"sites": {"K": {"Vzz_1e21_V_per_m2": -1.71, "asymmetry": 0.74, "isotope": "39K", "quadrupole_coupling_size_MHz": 2.5, "highest_NQR_line_MHz": 1.36}, "Hg": {"Vzz_1e21_V_per_m2": -95.8, "asymmetry": 0.2, "Vzz_axis": "towards a neighbouring C", "isotope": "201Hg", "quadrupole_coupling_size_MHz": 897, "highest_NQR_line_MHz": 451}, "Pt": {"Vzz_1e21_V_per_m2": null}, "C1": {"Vzz_1e21_V_per_m2": -5.7, "asymmetry": 0.05}, "C2": {"Vzz_1e21_V_per_m2": -5.8, "asymmetry": 0.03}, "C3": {"Vzz_1e21_V_per_m2": -4.95, "asymmetry": 0.05}, "O": {"Vzz_1e21_V_per_m2": -14.4, "asymmetry": 0.81, "isotope": "17O", "quadrupole_coupling_size_MHz": 8.93, "highest_NQR_line_MHz": 2.43}, "N1": {"Vzz_1e21_V_per_m2": -7.71, "asymmetry": 0.1, "isotope": "14N", "quadrupole_coupling_size_MHz": 3.81, "highest_NQR_line_MHz": 2.95}, "N2": {"Vzz_1e21_V_per_m2": -7.49, "asymmetry": 0.09, "isotope": "14N", "quadrupole_coupling_size_MHz": 3.7, "highest_NQR_line_MHz": 2.86}, "N3": {"Vzz_1e21_V_per_m2": -8.95, "asymmetry": 0.02, "isotope": "14N", "quadrupole_coupling_size_MHz": 4.42, "highest_NQR_line_MHz": 3.34}, "H1": {"Vzz_1e21_V_per_m2": 3.94, "asymmetry": 0.13, "isotope": "2H", "quadrupole_coupling_size_MHz": 0.272, "highest_NQR_line_MHz": 0.213}, "H2": {"Vzz_1e21_V_per_m2": 3.67, "asymmetry": 0.12, "isotope": "2H", "quadrupole_coupling_size_MHz": 0.254, "highest_NQR_line_MHz": 0.198}}}, "structure": {"cell": {"a": 9.928, "b": 6.704, "c": 11.064, "beta": 112.95}, "sites": [["K", "4e", 0.4387, 0.2373, 0.3645], ["Hg", "2a", 0, 0, 0], ["Pt", "2c", 0, 0, 0.5], ["C", "4e", 0.0608, 0.0487, 0.3521], ["C", "4e", 0.2076, 0.5321, 0.118], ["C", "4e", 0.213, 0.029, 0.0252], ["O", "4e", 0.3809, 0.6522, 0.8858], ["N", "4e", 0.1025, 0.0788, 0.269], ["N", "4e", 0.3296, 0.5543, 0.1869], ["N", "4e", 0.3349, 0.0508, 0.0434], ["H", "4e", 0.2776, 0.6218, 0.8553], ["H", "4e", 0.3843, 0.7614, 0.8292]], "relaxed_in": "r²SCAN+rVV10", "starting_structure": "a measured one from the Crystallography Open Database"}, "ground_state": {"method": "r²SCAN+rVV10", "program": "dft", "energy_above_hull_meV_per_atom": 251, "magnetic_order": "none"}, "notes_on_the_results": {"notes": ["In 10²¹ V/m², Vzz comes out as +71.6 (asymmetry 0.03) at Pt. That isn't given as a value, since it's what is left of large parts that cancel, on which our codes have disagreed.", "Where the asymmetry is near 1, Vzz's sign and axis say little."]}, "run_times": {"this_property": ["r²SCAN+rVV10 single point with electric field gradients (44 atoms, 60 k-points): 67 s on 4 vCPUs (Intel Xeon)."]}}